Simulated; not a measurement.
{"material": "amorphous Sc₀.₇Ca₀.₃O₁.₁₆N₀.₁₃ on GaN", "family": "amorphous insulators on GaN and silicon carbide", "design": {"channel": "GaN", "host": "Sc", "guest": "Ca", "share": 0.3, "nitrogen": 0.1}, "what": "one periodic stack of amorphous Sc₀.₇Ca₀.₃O₁.₁₆N₀.₁₃ and GaN(0001), with two interfaces", "formula": "Ca15Ga120Sc35H18N127O66", "method": "Quenched from the melt with the learned potential PET-MAD, and partly relaxed in r²SCAN with the channel's inner planes held. The barriers use this stack's line-up, HSE06 edges for the channel, and dielectric-dependent PBE0 edges for the vibrating glass. The channel is two mirrored halves, whose backs are capped with hydrogen and face each other across a gap.", "check_against_measurements": {"summary": "Barriers for holes were compared with 18 photoemission values from three groups, mostly of simple oxides on GaN. A change of insulator within one group's values was 0.63 eV off, against 1.03 eV for predicting no change, but among the metal oxides alone it was hardly better than predicting no change. Barriers for electrons failed the same check (1.6 eV off, no better than no change), and oxynitrides, the interface's own dipole and the other properties are unchecked.", "properties": {"barrier for holes": {"bar": "missed, with an error in a change of 0.63 eV, where 0.5 was allowed and predicting no change gives 1.03", "least_change_taken_as_resolved": "0.65 eV"}}, "failed": {"barrier for electrons": "an error in a change of 1.63 eV, against a bar of 0.50 and 1.60 for predicting no change"}}, "known_limit": "Against 12 measured cases on GaN and SiC, ten of this method's conduction edges were within about 0.8 eV, as often high as low. MgO's was about 3 eV too low, and that of an oxide of Al and Ti 1.5 eV too high. So a change in the barrier for electrons between insulators was no better than predicting none.", "caveats": ["By our own rule, a cell is partly crystallised if its cations' strongest Bragg peak is over half a perfect crystal's. Glassy ones have 0.15 to 0.4 of it, and some lie between.", "The hybrid's gaps of these glasses can miss those of real films by about 2 eV either way. Silica's is 9.9 eV against a measured 8.9 (Afanas'ev and Stesmans, 2000), and MgO's barriers on GaN are 2.3 eV for holes and 0.1 for electrons, against a measured 1.2 and 2.8 (Supardan and colleagues, 2019)."], "quench_ps": 13.8, "partly_crystallised": false, "strongest_bragg_peak_of_the_cations": 0.451, "barriers_ev": {"electrons": 1.774, "holes": -0.32}, "r2scan_gap_at_one_k_point_ev": 1.16, "largest_force_left_ev_angstrom": 0.055, "structure_from_learned_potential": {"lattice_angstrom": [[9.567, 5.524, 0.0], [-9.567, 5.524, 0.0], [0.0, 0.0, 47.227]], "sites_fractional": [["Ga", 0.0004, 0.5001, 0.5944], ["Ga", 0.1702, 0.8405, 0.5917], ["Ga", 0.0012, 0.0044, 0.5938], ["Ga", 0.1679, 0.3379, 0.5951], ["Ga", 0.3334, 0.6702, 0.5938], ["Ga", 0.3366, 0.1724, 0.5934], ["Ga", 0.5007, 0.5051, 0.5931], ["Ga", 0.6673, 0.8395, 0.5936], ["Ga", 0.5039, 0.0075, 0.5942], ["Ga", 0.6675, 0.3378, 0.5944], ["Ga", 0.8317, 0.6708, 0.5922], ["Ga", 0.8338, 0.1707, 0.5959], ["N", 0.1662, 0.6692, 0.5806], ["N", 0.3383, 0.0071, 0.5799], ["N", 0.1683, 0.1708, 0.5809], ["N", 0.3332, 0.5038, 0.5805], ["N", 0.5006, 0.8387, 0.5807], ["N", 0.5023, 0.3388, 0.5803], ["N", 0.6657, 0.6722, 0.5799], ["N", 0.8344, 0.0051, 0.581], ["N", 0.6697, 0.1726, 0.5809], ["N", 0.8342, 0.5035, 0.5808], ["N", 0.0004, 0.8371, 0.58], ["N", 0.0005, 0.3339, 0.581], ["Ga", 0.1664, 0.6663, 0.5391], ["Ga", 0.3347, 0.0014, 0.5387], ["Ga", 0.1669, 0.1675, 0.5393], ["Ga", 0.3329, 0.5001, 0.5391], ["Ga", 0.5, 0.8341, 0.5392], ["Ga", 0.5006, 0.334, 0.539], ["Ga", 0.6662, 0.6674, 0.5387], ["Ga", 0.8335, 0.0011, 0.5394], ["Ga", 0.6675, 0.1675, 0.5394], ["Ga", 0.8335, 0.4999, 0.5392], ["Ga", 1.0, 0.834, 0.5387], ["Ga", 0.9999, 0.3329, 0.5396], ["N", 0.0, 0.5, 0.5256], ["N", 0.1667, 0.8333, 0.5256], ["N", 0.0, 0.0, 0.5256], ["N", 0.1667, 0.3333, 0.5256], ["N", 0.3333, 0.6667, 0.5256], ["N", 0.3333, 0.1667, 0.5256], ["N", 0.5, 0.5, 0.5256], ["N", 0.6667, 0.8333, 0.5256], ["N", 0.5, 0.0, 0.5256], ["N", 0.6667, 0.3333, 0.5256], ["N", 0.8333, 0.6667, 0.5256], ["N", 0.8333, 0.1667, 0.5256], ["Ga", 0.0, 0.5, 0.4841], ["Ga", 0.1667, 0.8333, 0.4841], ["Ga", 0.0, 0.0, 0.4841], ["Ga", 0.1667, 0.3333, 0.4841], ["Ga", 0.3333, 0.6667, 0.4841], ["Ga", 0.3333, 0.1667, 0.4841], ["Ga", 0.5, 0.5, 0.4841], ["Ga", 0.6667, 0.8333, 0.4841], ["Ga", 0.5, 0.0, 0.4841], ["Ga", 0.6667, 0.3333, 0.4841], ["Ga", 0.8333, 0.6667, 0.4841], ["Ga", 0.8333, 0.1667, 0.4841], ["N", 0.1667, 0.6667, 0.4706], ["N", 0.3333, 1.0, 0.4706], ["N", 0.1667, 0.1667, 0.4706], ["N", 0.3333, 0.5, 0.4706], ["N", 0.5, 0.8333, 0.4706], ["N", 0.5, 0.3333, 0.4706], ["N", 0.6667, 0.6667, 0.4706], ["N", 0.8333, 1.0, 0.4706], ["N", 0.6667, 0.1667, 0.4706], ["N", 0.8333, 0.5, 0.4706], ["N", 0.0, 0.8333, 0.4706], ["N", 1.0, 0.3333, 0.4706], ["Ga", 0.1667, 0.6667, 0.4291], ["Ga", 0.3333, 1.0, 0.4291], ["Ga", 0.1667, 0.1667, 0.4291], ["Ga", 0.3333, 0.5, 0.4291], ["Ga", 0.5, 0.8333, 0.4291], ["Ga", 0.5, 0.3333, 0.4291], ["Ga", 0.6667, 0.6667, 0.4291], ["Ga", 0.8333, 1.0, 0.4291], ["Ga", 0.6667, 0.1667, 0.4291], ["Ga", 0.8333, 0.5, 0.4291], ["Ga", 0.0, 0.8333, 0.4291], ["Ga", 1.0, 0.3333, 0.4291], ["N", 0.0, 0.5, 0.4156], ["N", 0.1667, 0.8333, 0.4156], ["N", 0.0, 0.0, 0.4156], ["N", 0.1667, 0.3333, 0.4156], ["N", 0.3333, 0.6667, 0.4156], ["N", 0.3333, 0.1667, 0.4156], ["N", 0.5, 0.5, 0.4156], ["N", 0.6667, 0.8333, 0.4156], ["N", 0.5, 0.0, 0.4156], ["N", 0.6667, 0.3333, 0.4156], ["N", 0.8333, 0.6667, 0.4156], ["N", 0.8333, 0.1667, 0.4156], ["Ga", 0.0, 0.5, 0.3741], ["Ga", 0.1667, 0.8333, 0.3741], ["Ga", 0.0, 0.0, 0.3741], ["Ga", 0.1667, 0.3333, 0.3741], ["Ga", 0.3333, 0.6667, 0.3741], ["Ga", 0.3333, 0.1667, 0.3741], ["Ga", 0.5, 0.5, 0.3741], ["Ga", 0.6667, 0.8333, 0.3741], ["Ga", 0.5, 0.0, 0.3741], ["Ga", 0.6667, 0.3333, 0.3741], ["Ga", 0.8333, 0.6667, 0.3741], ["Ga", 0.8333, 0.1667, 0.3741], ["N", 0.1667, 0.6667, 0.3606], ["N", 0.3333, 1.0, 0.3606], ["N", 0.1667, 0.1667, 0.3606], ["N", 0.3333, 0.5, 0.3606], ["N", 0.5, 0.8333, 0.3606], ["N", 0.5, 0.3333, 0.3606], ["N", 0.6667, 0.6667, 0.3606], ["N", 0.8333, 1.0, 0.3606], ["N", 0.6667, 0.1667, 0.3606], ["N", 0.8333, 0.5, 0.3606], ["N", 0.0, 0.8333, 0.3606], ["N", 1.0, 0.3333, 0.3606], ["H", 0.3333, 1.0, 0.339], ["H", 0.1667, 0.1667, 0.339], ["H", 0.3333, 0.5, 0.339], ["H", 0.5, 0.8333, 0.339], ["H", 0.6667, 0.6667, 0.339], ["H", 0.6667, 0.1667, 0.339], ["H", 0.8333, 0.5, 0.339], ["H", 0.0, 0.8333, 0.339], ["H", 1.0, 0.3333, 0.339], ["Ga", 0.9981, 0.4918, 0.9976], ["Ga", 0.1685, 0.8262, 0.999], ["Ga", 0.005, 0.9962, 0.0007], ["Ga", 0.164, 0.3226, 0.9992], ["Ga", 0.3309, 0.6633, 0.9997], ["Ga", 0.3381, 0.1623, 0.9972], ["Ga", 0.5023, 0.495, 0.0077], ["Ga", 0.663, 0.8313, 0.9975], ["Ga", 0.5002, 0.9993, 0.0082], ["Ga", 0.6708, 0.3331, 0.9981], ["Ga", 0.8398, 0.6631, 0.9988], ["Ga", 0.8365, 0.1607, 0.9983], ["N", 0.1649, 0.6591, 0.0136], ["N", 0.3313, 0.9946, 0.0143], ["N", 0.1716, 0.1625, 0.0137], ["N", 0.3333, 0.4955, 0.0126], ["N", 0.4991, 0.8295, 0.0136], ["N", 0.5036, 0.3289, 0.014], ["N", 0.6694, 0.6669, 0.0119], ["N", 0.8324, 0.9921, 0.0129], ["N", 0.6705, 0.1655, 0.0128], ["N", 0.8347, 0.4962, 0.0136], ["N", 0.0036, 0.8294, 0.0136], ["N", 0.0005, 0.3269, 0.0133], ["Ga", 0.1653, 0.6654, 0.0546], ["Ga", 0.3305, 0.9992, 0.0557], ["Ga", 0.1673, 0.1663, 0.0547], ["Ga", 0.331, 0.499, 0.0555], ["Ga", 0.5001, 0.831, 0.0558], ["Ga", 0.5004, 0.3303, 0.0556], ["Ga", 0.6698, 0.6692, 0.0551], ["Ga", 0.8337, 0.9996, 0.0544], ["Ga", 0.67, 0.1692, 0.0554], ["Ga", 0.8343, 0.4999, 0.0545], ["Ga", 0.0008, 0.8329, 0.0548], ["Ga", 0.0001, 0.3332, 0.0544], ["N", 0.0, 0.5, 0.0685], ["N", 0.1667, 0.8333, 0.0685], ["N", 0.0, 0.0, 0.0685], ["N", 0.1667, 0.3333, 0.0685], ["N", 0.3333, 0.6667, 0.0685], ["N", 0.3333, 0.1667, 0.0685], ["N", 0.5, 0.5, 0.0685], ["N", 0.6667, 0.8333, 0.0685], ["N", 0.5, 0.0, 0.0685], ["N", 0.6667, 0.3333, 0.0685], ["N", 0.8333, 0.6667, 0.0685], ["N", 0.8333, 0.1667, 0.0685], ["Ga", 0.0, 0.5, 0.11], ["Ga", 0.1667, 0.8333, 0.11], ["Ga", 0.0, 0.0, 0.11], ["Ga", 0.1667, 0.3333, 0.11], ["Ga", 0.3333, 0.6667, 0.11], ["Ga", 0.3333, 0.1667, 0.11], ["Ga", 0.5, 0.5, 0.11], ["Ga", 0.6667, 0.8333, 0.11], ["Ga", 0.5, 0.0, 0.11], ["Ga", 0.6667, 0.3333, 0.11], ["Ga", 0.8333, 0.6667, 0.11], ["Ga", 0.8333, 0.1667, 0.11], ["N", 0.1667, 0.6667, 0.1235], ["N", 0.3333, 1.0, 0.1235], ["N", 0.1667, 0.1667, 0.1235], ["N", 0.3333, 0.5, 0.1235], ["N", 0.5, 0.8333, 0.1235], ["N", 0.5, 0.3333, 0.1235], ["N", 0.6667, 0.6667, 0.1235], ["N", 0.8333, 1.0, 0.1235], ["N", 0.6667, 0.1667, 0.1235], ["N", 0.8333, 0.5, 0.1235], ["N", 0.0, 0.8333, 0.1235], ["N", 1.0, 0.3333, 0.1235], ["Ga", 0.1667, 0.6667, 0.165], ["Ga", 0.3333, 1.0, 0.165], ["Ga", 0.1667, 0.1667, 0.165], ["Ga", 0.3333, 0.5, 0.165], ["Ga", 0.5, 0.8333, 0.165], ["Ga", 0.5, 0.3333, 0.165], ["Ga", 0.6667, 0.6667, 0.165], ["Ga", 0.8333, 1.0, 0.165], ["Ga", 0.6667, 0.1667, 0.165], ["Ga", 0.8333, 0.5, 0.165], ["Ga", 0.0, 0.8333, 0.165], ["Ga", 1.0, 0.3333, 0.165], ["N", 0.0, 0.5, 0.1785], ["N", 0.1667, 0.8333, 0.1785], ["N", 0.0, 0.0, 0.1785], ["N", 0.1667, 0.3333, 0.1785], ["N", 0.3333, 0.6667, 0.1785], ["N", 0.3333, 0.1667, 0.1785], ["N", 0.5, 0.5, 0.1785], ["N", 0.6667, 0.8333, 0.1785], ["N", 0.5, 0.0, 0.1785], ["N", 0.6667, 0.3333, 0.1785], ["N", 0.8333, 0.6667, 0.1785], ["N", 0.8333, 0.1667, 0.1785], ["Ga", 0.0, 0.5, 0.22], ["Ga", 0.1667, 0.8333, 0.22], ["Ga", 0.0, 0.0, 0.22], ["Ga", 0.1667, 0.3333, 0.22], ["Ga", 0.3333, 0.6667, 0.22], ["Ga", 0.3333, 0.1667, 0.22], ["Ga", 0.5, 0.5, 0.22], ["Ga", 0.6667, 0.8333, 0.22], ["Ga", 0.5, 0.0, 0.22], ["Ga", 0.6667, 0.3333, 0.22], ["Ga", 0.8333, 0.6667, 0.22], ["Ga", 0.8333, 0.1667, 0.22], ["N", 0.1667, 0.6667, 0.2335], ["N", 0.3333, 1.0, 0.2335], ["N", 0.1667, 0.1667, 0.2335], ["N", 0.3333, 0.5, 0.2335], ["N", 0.5, 0.8333, 0.2335], ["N", 0.5, 0.3333, 0.2335], ["N", 0.6667, 0.6667, 0.2335], ["N", 0.8333, 1.0, 0.2335], ["N", 0.6667, 0.1667, 0.2335], ["N", 0.8333, 0.5, 0.2335], ["N", 0.0, 0.8333, 0.2335], ["N", 1.0, 0.3333, 0.2335], ["H", 0.3333, 1.0, 0.2551], ["H", 0.1667, 0.1667, 0.2551], ["H", 0.3333, 0.5, 0.2551], ["H", 0.5, 0.8333, 0.2551], ["H", 0.6667, 0.6667, 0.2551], ["H", 0.6667, 0.1667, 0.2551], ["H", 0.8333, 0.5, 0.2551], ["H", 0.0, 0.8333, 0.2551], ["H", 1.0, 0.3333, 0.2551], ["Sc", 0.8427, 0.3482, 0.6608], ["O", 0.5874, 0.1445, 0.8107], ["O", 0.8668, 0.3424, 0.9016], ["O", 0.1955, 0.1773, 0.6803], ["Sc", 0.5027, 0.6845, 0.6569], ["O", 0.0971, 0.1012, 0.736], ["O", 0.1629, 0.4474, 0.9135], ["O", 0.846, 0.1417, 0.9599], ["O", 0.8959, 0.0892, 0.908], ["O", 0.5671, 0.0627, 0.9006], ["Sc", 0.156, 0.6884, 0.8765], ["Ca", 0.0059, 0.68, 0.6519], ["N", 0.0863, 0.1674, 0.857], ["N", 0.1337, 0.4997, 0.8527], ["Sc", 0.8342, 0.9598, 0.9417], ["O", 0.8608, 0.6664, 0.9604], ["Ca", 0.6537, 0.696, 0.8284], ["O", 0.1854, 0.8633, 0.6306], ["Sc", 0.339, 0.3476, 0.6554], ["O", 0.3033, 0.7437, 0.9063], ["O", 0.3425, 0.6833, 0.6332], ["O", 0.3509, 0.0789, 0.7405], ["O", 0.2093, 0.8617, 0.8566], ["Ca", 0.1171, 0.9217, 0.7654], ["O", 0.4964, 0.8459, 0.6788], ["Ca", 0.4716, 0.8833, 0.9345], ["O", 0.37, 0.5182, 0.682], ["O", 0.0019, 0.8624, 0.6806], ["N", 0.2812, 0.9212, 0.7995], ["O", 0.3381, 0.6675, 0.9608], ["Sc", 0.5075, 0.1799, 0.6598], ["O", 0.3386, 0.0175, 0.6781], ["Ca", 0.2689, 0.2029, 0.8246], ["O", 0.1853, 0.7167, 0.6814], ["Sc", 0.9381, 0.0224, 0.8279], ["Sc", 0.6194, 0.3621, 0.8197], ["O", 0.9591, 0.6892, 0.7917], ["O", 0.0003, 0.999, 0.6332], ["O", 0.6678, 0.5378, 0.8525], ["Sc", 0.7667, 0.1467, 0.8896], ["O", 0.9964, 0.491, 0.6333], ["O", 0.5003, 0.3547, 0.6836], ["O", 0.845, 0.4959, 0.7481], ["Sc", 0.0268, 0.8305, 0.9364], ["O", 0.8292, 0.514, 0.6791], ["O", 0.3584, 0.3771, 0.7369], ["Sc", 0.1891, 0.3663, 0.8757], ["O", 0.684, 0.3441, 0.9598], ["O", 0.4755, 0.9117, 0.7596], ["O", 0.661, 0.1734, 0.6823], ["Sc", 0.1744, 0.0137, 0.6562], ["O", 0.8188, 0.1908, 0.8491], ["Ca", 0.1132, 0.3066, 0.7574], ["O", 0.3539, 0.3297, 0.9088], ["O", 0.8261, 0.9824, 0.6842], ["Sc", 0.9551, 0.4955, 0.7843], ["O", 0.0122, 0.6644, 0.912], ["Sc", 0.5104, 0.5216, 0.7101], ["Sc", 0.8308, 0.8409, 0.6554], ["Ca", 0.365, 0.901, 0.7173], ["O", 0.765, 0.9798, 0.8027], ["O", 0.8632, 0.8235, 0.9122], ["Sc", 0.2703, 0.5163, 0.819], ["O", 0.1685, 0.3104, 0.96], ["Sc", 0.1653, 0.6425, 0.9387], ["Sc", 0.2846, 0.7649, 0.778], ["Sc", 0.792, 0.6305, 0.7642], ["O", 0.824, 0.17, 0.6354], ["O", 0.8969, 0.2811, 0.7707], ["O", 0.8188, 0.6763, 0.6316], ["O", 0.661, 0.3416, 0.6342], ["Ca", 0.0027, 0.6526, 0.7148], ["O", 0.5029, 0.5112, 0.6327], ["Ca", 0.4333, 0.0255, 0.8517], ["Sc", 0.2144, 0.1655, 0.9384], ["Sc", 0.9496, 0.9486, 0.7128], ["O", 0.4578, 0.2789, 0.7908], ["O", 0.0743, 0.9997, 0.806], ["O", 0.3437, 0.1827, 0.6332], ["Sc", 0.8302, 0.6593, 0.8801], ["Sc", 0.6744, 0.5111, 0.6573], ["Ca", 0.1694, 0.514, 0.667], ["O", 0.9073, 0.7975, 0.7389], ["Ca", 0.6116, 0.8266, 0.7699], ["O", 0.9584, 0.6182, 0.8567], ["O", 0.3711, 0.4549, 0.8523], ["Ca", 0.8073, 0.2911, 0.7252], ["N", 0.9938, 0.4754, 0.9581], ["O", 0.6697, 0.848, 0.6338], ["O", 0.6443, 0.8436, 0.9585], ["Sc", 0.4403, 0.0771, 0.7795], ["N", 0.9722, 0.3469, 0.6912], ["Sc", 0.6696, 0.0139, 0.6619], ["O", 0.825, 0.393, 0.8166], ["O", 0.2568, 0.3622, 0.7944], ["Ca", 0.0043, 0.1863, 0.6635], ["Ca", 0.5318, 0.2401, 0.9257], ["O", 0.6587, 0.6663, 0.6793], ["O", 0.1438, 0.0049, 0.9113], ["Sc", 0.9982, 0.9973, 0.8855], ["Sc", 0.456, 0.4576, 0.7767], ["O", 0.4579, 0.6534, 0.7991], ["Sc", 0.5034, 0.4109, 0.8765], ["N", 0.8924, 0.8446, 0.8512], ["N", 0.3613, 0.1573, 0.959], ["O", 0.1798, 0.7633, 0.7445], ["Sc", 0.775, 0.1742, 0.8071], ["O", 0.6816, 0.4777, 0.9058], ["O", 0.0124, 0.9903, 0.9611], ["O", 0.1805, 0.3457, 0.6343], ["O", 0.6506, 0.5409, 0.7959], ["O", 0.511, 0.0195, 0.6341], ["Sc", 0.9254, 0.4171, 0.856], ["Sc", 0.336, 0.8458, 0.6548], ["Sc", 0.2933, 0.1904, 0.7189], ["Sc", 0.9922, 0.3166, 0.9368], ["O", 0.1777, 0.8124, 0.9601], ["O", 0.157, 0.5535, 0.7876], ["Sc", 0.8328, 0.4986, 0.9364], ["Ca", 0.3523, 0.4947, 0.9379], ["O", 0.6017, 0.6213, 0.7462], ["Sc", 0.0546, 0.817, 0.8278], ["O", 0.4765, 0.2513, 0.8524]]}, "structure_after_r2scan": {"lattice_angstrom": [[9.567, 5.524, 0.0], [-9.567, 5.524, 0.0], [0.0, 0.0, 47.227]], "sites_fractional": [["Ga", 0.0001, 0.5007, 0.5946], ["Ga", 0.1696, 0.8411, 0.5919], ["Ga", 0.0005, 0.0045, 0.594], ["Ga", 0.1675, 0.3386, 0.5952], ["Ga", 0.3327, 0.6707, 0.5941], ["Ga", 0.3357, 0.1728, 0.5937], ["Ga", 0.5001, 0.5056, 0.5933], ["Ga", 0.6667, 0.8398, 0.5938], ["Ga", 0.5032, 0.0079, 0.5945], ["Ga", 0.6667, 0.3382, 0.5946], ["Ga", 0.8311, 0.6711, 0.5925], ["Ga", 0.833, 0.171, 0.5959], ["N", 0.1659, 0.67, 0.5806], ["N", 0.3378, 0.0077, 0.58], ["N", 0.1677, 0.1713, 0.5809], ["N", 0.3328, 0.5045, 0.5805], ["N", 0.5001, 0.8393, 0.5808], ["N", 0.5016, 0.3392, 0.5804], ["N", 0.6654, 0.6727, 0.58], ["N", 0.8339, 0.0054, 0.581], ["N", 0.6689, 0.173, 0.5809], ["N", 0.8337, 0.5039, 0.5808], ["N", 0.9998, 0.8374, 0.58], ["N", 1.0, 0.3345, 0.581], ["Ga", 0.1664, 0.6665, 0.5393], ["Ga", 0.3348, 0.0015, 0.5389], ["Ga", 0.1669, 0.1676, 0.5395], ["Ga", 0.3329, 0.5003, 0.5393], ["Ga", 0.5, 0.8342, 0.5394], ["Ga", 0.5005, 0.334, 0.5392], ["Ga", 0.6662, 0.6675, 0.5389], ["Ga", 0.8335, 0.0012, 0.5395], ["Ga", 0.6673, 0.1675, 0.5396], ["Ga", 0.8334, 0.5001, 0.5394], ["Ga", 0.9998, 0.834, 0.5389], ["Ga", 0.9999, 0.333, 0.5397], ["N", 0.0, 0.5, 0.5256], ["N", 0.1667, 0.8333, 0.5256], ["N", 0.0, 0.0, 0.5256], ["N", 0.1667, 0.3333, 0.5256], ["N", 0.3333, 0.6667, 0.5256], ["N", 0.3333, 0.1667, 0.5256], ["N", 0.5, 0.5, 0.5256], ["N", 0.6667, 0.8333, 0.5256], ["N", 0.5, 0.0, 0.5256], ["N", 0.6667, 0.3333, 0.5256], ["N", 0.8333, 0.6667, 0.5256], ["N", 0.8333, 0.1667, 0.5256], ["Ga", 0.0, 0.5, 0.4841], ["Ga", 0.1667, 0.8333, 0.4841], ["Ga", 0.0, 0.0, 0.4841], ["Ga", 0.1667, 0.3333, 0.4841], ["Ga", 0.3333, 0.6667, 0.4841], ["Ga", 0.3333, 0.1667, 0.4841], ["Ga", 0.5, 0.5, 0.4841], ["Ga", 0.6667, 0.8333, 0.4841], ["Ga", 0.5, 0.0, 0.4841], ["Ga", 0.6667, 0.3333, 0.4841], ["Ga", 0.8333, 0.6667, 0.4841], ["Ga", 0.8333, 0.1667, 0.4841], ["N", 0.1667, 0.6667, 0.4706], ["N", 0.3333, 1.0, 0.4706], ["N", 0.1667, 0.1667, 0.4706], ["N", 0.3333, 0.5, 0.4706], ["N", 0.5, 0.8333, 0.4706], ["N", 0.5, 0.3333, 0.4706], ["N", 0.6667, 0.6667, 0.4706], ["N", 0.8333, 1.0, 0.4706], ["N", 0.6667, 0.1667, 0.4706], ["N", 0.8333, 0.5, 0.4706], ["N", 0.0, 0.8333, 0.4706], ["N", 1.0, 0.3333, 0.4706], ["Ga", 0.1667, 0.6667, 0.4291], ["Ga", 0.3333, 1.0, 0.4291], ["Ga", 0.1667, 0.1667, 0.4291], ["Ga", 0.3333, 0.5, 0.4291], ["Ga", 0.5, 0.8333, 0.4291], ["Ga", 0.5, 0.3333, 0.4291], ["Ga", 0.6667, 0.6667, 0.4291], ["Ga", 0.8333, 1.0, 0.4291], ["Ga", 0.6667, 0.1667, 0.4291], ["Ga", 0.8333, 0.5, 0.4291], ["Ga", 0.0, 0.8333, 0.4291], ["Ga", 1.0, 0.3333, 0.4291], ["N", 0.0, 0.5, 0.4156], ["N", 0.1667, 0.8333, 0.4156], ["N", 0.0, 0.0, 0.4156], ["N", 0.1667, 0.3333, 0.4156], ["N", 0.3333, 0.6667, 0.4156], ["N", 0.3333, 0.1667, 0.4156], ["N", 0.5, 0.5, 0.4156], ["N", 0.6667, 0.8333, 0.4156], ["N", 0.5, 0.0, 0.4156], ["N", 0.6667, 0.3333, 0.4156], ["N", 0.8333, 0.6667, 0.4156], ["N", 0.8333, 0.1667, 0.4156], ["Ga", 0.0, 0.5, 0.3741], ["Ga", 0.1667, 0.8333, 0.3741], ["Ga", 0.0, 0.0, 0.3741], ["Ga", 0.1667, 0.3333, 0.3741], ["Ga", 0.3333, 0.6667, 0.3741], ["Ga", 0.3333, 0.1667, 0.3741], ["Ga", 0.5, 0.5, 0.3741], ["Ga", 0.6667, 0.8333, 0.3741], ["Ga", 0.5, 0.0, 0.3741], ["Ga", 0.6667, 0.3333, 0.3741], ["Ga", 0.8333, 0.6667, 0.3741], ["Ga", 0.8333, 0.1667, 0.3741], ["N", 0.1667, 0.6667, 0.3606], ["N", 0.3333, 1.0, 0.3606], ["N", 0.1667, 0.1667, 0.3606], ["N", 0.3333, 0.5, 0.3606], ["N", 0.5, 0.8333, 0.3606], ["N", 0.5, 0.3333, 0.3606], ["N", 0.6667, 0.6667, 0.3606], ["N", 0.8333, 1.0, 0.3606], ["N", 0.6667, 0.1667, 0.3606], ["N", 0.8333, 0.5, 0.3606], ["N", 0.0, 0.8333, 0.3606], ["N", 1.0, 0.3333, 0.3606], ["H", 0.3333, 1.0, 0.339], ["H", 0.1667, 0.1667, 0.339], ["H", 0.3333, 0.5, 0.339], ["H", 0.5, 0.8333, 0.339], ["H", 0.6667, 0.6667, 0.339], ["H", 0.6667, 0.1667, 0.339], ["H", 0.8333, 0.5, 0.339], ["H", 0.0, 0.8333, 0.339], ["H", 1.0, 0.3333, 0.339], ["Ga", 0.9957, 0.4911, 0.9974], ["Ga", 0.1662, 0.8257, 0.9988], ["Ga", 0.0022, 0.9952, 0.0006], ["Ga", 0.162, 0.3222, 0.9989], ["Ga", 0.3289, 0.6629, 0.9993], ["Ga", 0.3354, 0.1611, 0.9971], ["Ga", 0.5011, 0.4947, 0.0074], ["Ga", 0.6609, 0.8314, 0.9978], ["Ga", 0.4985, 0.9991, 0.0075], ["Ga", 0.669, 0.333, 0.9978], ["Ga", 0.8376, 0.6622, 0.9984], ["Ga", 0.8353, 0.1606, 0.9988], ["N", 0.1632, 0.6589, 0.0135], ["N", 0.3295, 0.9936, 0.0143], ["N", 0.169, 0.1619, 0.0136], ["N", 0.3319, 0.4952, 0.0126], ["N", 0.4967, 0.8291, 0.0138], ["N", 0.5018, 0.3284, 0.0139], ["N", 0.668, 0.6666, 0.0121], ["N", 0.831, 0.9918, 0.0133], ["N", 0.669, 0.1654, 0.0129], ["N", 0.8328, 0.4959, 0.0136], ["N", 0.0016, 0.8286, 0.0135], ["N", 0.9996, 0.3271, 0.0135], ["Ga", 0.165, 0.6654, 0.0542], ["Ga", 0.3302, 0.9989, 0.0554], ["Ga", 0.167, 0.1662, 0.0544], ["Ga", 0.3307, 0.4989, 0.0551], ["Ga", 0.4997, 0.8312, 0.0555], ["Ga", 0.5003, 0.3303, 0.0553], ["Ga", 0.6698, 0.6691, 0.0548], ["Ga", 0.8336, 0.9995, 0.0543], ["Ga", 0.6696, 0.1691, 0.055], ["Ga", 0.8342, 0.4999, 0.0542], ["Ga", 0.0005, 0.8327, 0.0544], ["Ga", 0.0002, 0.3334, 0.0543], ["N", 0.0, 0.5, 0.0685], ["N", 0.1667, 0.8333, 0.0685], ["N", 0.0, 0.0, 0.0685], ["N", 0.1667, 0.3333, 0.0685], ["N", 0.3333, 0.6667, 0.0685], ["N", 0.3333, 0.1667, 0.0685], ["N", 0.5, 0.5, 0.0685], ["N", 0.6667, 0.8333, 0.0685], ["N", 0.5, 0.0, 0.0685], ["N", 0.6667, 0.3333, 0.0685], ["N", 0.8333, 0.6667, 0.0685], ["N", 0.8333, 0.1667, 0.0685], ["Ga", 0.0, 0.5, 0.11], ["Ga", 0.1667, 0.8333, 0.11], ["Ga", 0.0, 0.0, 0.11], ["Ga", 0.1667, 0.3333, 0.11], ["Ga", 0.3333, 0.6667, 0.11], ["Ga", 0.3333, 0.1667, 0.11], ["Ga", 0.5, 0.5, 0.11], ["Ga", 0.6667, 0.8333, 0.11], ["Ga", 0.5, 0.0, 0.11], ["Ga", 0.6667, 0.3333, 0.11], ["Ga", 0.8333, 0.6667, 0.11], ["Ga", 0.8333, 0.1667, 0.11], ["N", 0.1667, 0.6667, 0.1235], ["N", 0.3333, 1.0, 0.1235], ["N", 0.1667, 0.1667, 0.1235], ["N", 0.3333, 0.5, 0.1235], ["N", 0.5, 0.8333, 0.1235], ["N", 0.5, 0.3333, 0.1235], ["N", 0.6667, 0.6667, 0.1235], ["N", 0.8333, 1.0, 0.1235], ["N", 0.6667, 0.1667, 0.1235], ["N", 0.8333, 0.5, 0.1235], ["N", 0.0, 0.8333, 0.1235], ["N", 1.0, 0.3333, 0.1235], ["Ga", 0.1667, 0.6667, 0.165], ["Ga", 0.3333, 1.0, 0.165], ["Ga", 0.1667, 0.1667, 0.165], ["Ga", 0.3333, 0.5, 0.165], ["Ga", 0.5, 0.8333, 0.165], ["Ga", 0.5, 0.3333, 0.165], ["Ga", 0.6667, 0.6667, 0.165], ["Ga", 0.8333, 1.0, 0.165], ["Ga", 0.6667, 0.1667, 0.165], ["Ga", 0.8333, 0.5, 0.165], ["Ga", 0.0, 0.8333, 0.165], ["Ga", 1.0, 0.3333, 0.165], ["N", 0.0, 0.5, 0.1785], ["N", 0.1667, 0.8333, 0.1785], ["N", 0.0, 0.0, 0.1785], ["N", 0.1667, 0.3333, 0.1785], ["N", 0.3333, 0.6667, 0.1785], ["N", 0.3333, 0.1667, 0.1785], ["N", 0.5, 0.5, 0.1785], ["N", 0.6667, 0.8333, 0.1785], ["N", 0.5, 0.0, 0.1785], ["N", 0.6667, 0.3333, 0.1785], ["N", 0.8333, 0.6667, 0.1785], ["N", 0.8333, 0.1667, 0.1785], ["Ga", 0.0, 0.5, 0.22], ["Ga", 0.1667, 0.8333, 0.22], ["Ga", 0.0, 0.0, 0.22], ["Ga", 0.1667, 0.3333, 0.22], ["Ga", 0.3333, 0.6667, 0.22], ["Ga", 0.3333, 0.1667, 0.22], ["Ga", 0.5, 0.5, 0.22], ["Ga", 0.6667, 0.8333, 0.22], ["Ga", 0.5, 0.0, 0.22], ["Ga", 0.6667, 0.3333, 0.22], ["Ga", 0.8333, 0.6667, 0.22], ["Ga", 0.8333, 0.1667, 0.22], ["N", 0.1667, 0.6667, 0.2335], ["N", 0.3333, 1.0, 0.2335], ["N", 0.1667, 0.1667, 0.2335], ["N", 0.3333, 0.5, 0.2335], ["N", 0.5, 0.8333, 0.2335], ["N", 0.5, 0.3333, 0.2335], ["N", 0.6667, 0.6667, 0.2335], ["N", 0.8333, 1.0, 0.2335], ["N", 0.6667, 0.1667, 0.2335], ["N", 0.8333, 0.5, 0.2335], ["N", 0.0, 0.8333, 0.2335], ["N", 1.0, 0.3333, 0.2335], ["H", 0.3333, 1.0, 0.2551], ["H", 0.1667, 0.1667, 0.2551], ["H", 0.3333, 0.5, 0.2551], ["H", 0.5, 0.8333, 0.2551], ["H", 0.6667, 0.6667, 0.2551], ["H", 0.6667, 0.1667, 0.2551], ["H", 0.8333, 0.5, 0.2551], ["H", 0.0, 0.8333, 0.2551], ["H", 1.0, 0.3333, 0.2551], ["Sc", 0.8419, 0.3492, 0.6608], ["O", 0.5817, 0.1525, 0.8096], ["O", 0.8586, 0.3432, 0.9024], ["O", 0.1927, 0.1793, 0.6802], ["Sc", 0.5005, 0.6862, 0.657], ["O", 0.0908, 0.1066, 0.7362], ["O", 0.155, 0.4446, 0.9135], ["O", 0.845, 0.1419, 0.9608], ["O", 0.8885, 0.0924, 0.9083], ["O", 0.5621, 0.063, 0.9014], ["Sc", 0.1443, 0.6895, 0.8765], ["Ca", 0.0041, 0.6804, 0.6524], ["N", 0.0734, 0.1661, 0.857], ["N", 0.1199, 0.5002, 0.8526], ["Sc", 0.8276, 0.9595, 0.9415], ["O", 0.854, 0.6633, 0.9601], ["Ca", 0.6369, 0.6922, 0.8294], ["O", 0.1828, 0.8637, 0.6308], ["Sc", 0.3372, 0.35, 0.6557], ["O", 0.2943, 0.7408, 0.9057], ["O", 0.3401, 0.6848, 0.6332], ["O", 0.3425, 0.0807, 0.74], ["O", 0.1966, 0.8623, 0.8566], ["Ca", 0.1095, 0.928, 0.7663], ["O", 0.4941, 0.8472, 0.6786], ["Ca", 0.4633, 0.8827, 0.9329], ["O", 0.3683, 0.5206, 0.682], ["O", 0.9987, 0.8644, 0.6814], ["N", 0.2793, 0.9319, 0.8001], ["O", 0.3328, 0.6658, 0.9607], ["Sc", 0.5053, 0.1821, 0.6602], ["O", 0.3364, 0.0185, 0.6779], ["Ca", 0.2559, 0.2027, 0.8239], ["O", 0.1825, 0.7202, 0.6819], ["Sc", 0.9243, 0.0225, 0.828], ["Sc", 0.6095, 0.3641, 0.8192], ["O", 0.952, 0.6938, 0.7921], ["O", 0.9983, 0.9991, 0.6333], ["O", 0.6546, 0.5349, 0.8527], ["Sc", 0.7584, 0.1483, 0.8893], ["O", 0.9961, 0.4934, 0.6333], ["O", 0.4989, 0.3575, 0.6833], ["O", 0.8373, 0.5045, 0.748], ["Sc", 0.0189, 0.8283, 0.9361], ["O", 0.8269, 0.5152, 0.6795], ["O", 0.3544, 0.3823, 0.7366], ["Sc", 0.1743, 0.3663, 0.8748], ["O", 0.6777, 0.3428, 0.9598], ["O", 0.4656, 0.9147, 0.7598], ["O", 0.6589, 0.176, 0.6824], ["Sc", 0.1719, 0.0148, 0.6566], ["O", 0.807, 0.195, 0.8489], ["Ca", 0.105, 0.312, 0.7566], ["O", 0.3496, 0.3259, 0.9095], ["O", 0.8219, 0.9841, 0.6838], ["Sc", 0.9485, 0.5016, 0.784], ["O", 0.0055, 0.6628, 0.9124], ["Sc", 0.5091, 0.5256, 0.7104], ["Sc", 0.8281, 0.8411, 0.6558], ["Ca", 0.3557, 0.9013, 0.7177], ["O", 0.7569, 0.9891, 0.8021], ["O", 0.8535, 0.8233, 0.9125], ["Sc", 0.259, 0.5184, 0.8186], ["O", 0.1643, 0.3084, 0.96], ["Sc", 0.1583, 0.6401, 0.9383], ["Sc", 0.2764, 0.7716, 0.7786], ["Sc", 0.7849, 0.6372, 0.7651], ["O", 0.8219, 0.1707, 0.6352], ["O", 0.892, 0.2909, 0.7697], ["O", 0.8178, 0.6772, 0.6318], ["O", 0.6592, 0.343, 0.6342], ["Ca", 0.9943, 0.6669, 0.7151], ["O", 0.5012, 0.513, 0.6327], ["Ca", 0.4171, 0.0229, 0.8478], ["Sc", 0.2098, 0.1638, 0.9381], ["Sc", 0.9439, 0.9541, 0.7132], ["O", 0.4485, 0.2831, 0.7901], ["O", 0.0615, 0.9981, 0.8069], ["O", 0.341, 0.1839, 0.6333], ["Sc", 0.8156, 0.6581, 0.8804], ["Sc", 0.6726, 0.5119, 0.6576], ["Ca", 0.1675, 0.5168, 0.668], ["O", 0.9004, 0.8042, 0.7394], ["Ca", 0.6017, 0.8306, 0.7708], ["O", 0.9459, 0.6206, 0.8571], ["O", 0.3579, 0.4531, 0.8524], ["Ca", 0.8033, 0.3042, 0.7248], ["N", 0.9884, 0.4729, 0.9582], ["O", 0.6683, 0.8489, 0.6338], ["O", 0.64, 0.8461, 0.9593], ["Sc", 0.4349, 0.0835, 0.7785], ["N", 0.969, 0.3462, 0.6908], ["Sc", 0.6676, 0.0158, 0.6622], ["O", 0.8169, 0.3986, 0.8161], ["O", 0.247, 0.3656, 0.7939], ["Ca", 0.0021, 0.1873, 0.6631], ["Ca", 0.5252, 0.2384, 0.9253], ["O", 0.6575, 0.6687, 0.6792], ["O", 0.1327, 0.0028, 0.9112], ["Sc", 0.9876, 0.9986, 0.8855], ["Sc", 0.4469, 0.4606, 0.7766], ["O", 0.4474, 0.6587, 0.7999], ["Sc", 0.4888, 0.4048, 0.8759], ["N", 0.8757, 0.8439, 0.8515], ["N", 0.3554, 0.1524, 0.9591], ["O", 0.1704, 0.7691, 0.745], ["Sc", 0.7695, 0.1829, 0.8064], ["O", 0.6727, 0.4754, 0.9057], ["O", 0.0047, 0.9875, 0.9613], ["O", 0.179, 0.3476, 0.6343], ["O", 0.6408, 0.5449, 0.7964], ["O", 0.5089, 0.0212, 0.6342], ["Sc", 0.912, 0.4195, 0.8557], ["Sc", 0.3339, 0.8474, 0.6551], ["Sc", 0.2861, 0.1946, 0.7192], ["Sc", 0.9843, 0.3127, 0.9364], ["O", 0.1704, 0.8099, 0.9601], ["O", 0.1502, 0.5611, 0.788], ["Sc", 0.8258, 0.4945, 0.9355], ["Ca", 0.3444, 0.4926, 0.9368], ["O", 0.5943, 0.6264, 0.7466], ["Sc", 0.0389, 0.8166, 0.8285], ["O", 0.4636, 0.2489, 0.8511]]}, "definitions": "The barrier for holes is the channel's valence edge less the insulator's, and that for electrons is the insulator's conduction edge less the channel's. By our own rule, the glass's valence edge passes over one filled level for every 20 anions, which in oxides usually puts it 0.2 to 0.7 eV under the highest, and with nitrogen can put it further. Its conduction edge passes over up to as many empty levels that are spread over fewer than ten atoms.", "run_times": ["r²SCAN and HSE06 on the channel's crystal (4 atoms): 11 s on 16 vCPUs (Intel Xeon).", "melt, quench and vibrations of the glass with PET-MAD, 6 runs (105 atoms): 922 to 1,402 s each on 4 vCPUs (AMD EPYC, Intel Xeon).", "r²SCAN relaxation of the glass in the DFT code, 6 runs (105 atoms): 171 to 815 s each on 16 vCPUs (AMD EPYC, Intel Xeon).", "levels of the glass in the DFT code, once with HSE06 and twice with dielectric-dependent PBE0, 6 runs (105 atoms): 298 to 610 s each on 16 vCPUs (AMD EPYC, Intel Xeon).", "melt and quench of the insulator on the channel with PET-MAD, 10 runs (291 atoms): 600 to 1,014 s each on 16 vCPUs (AMD EPYC, Intel Xeon).", "r²SCAN relaxation of the stack in the DFT code, 10 runs (381 atoms): 415 to 876 s each on 16 vCPUs (AMD EPYC, Intel Xeon)."]}